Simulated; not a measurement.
{"formula": "SrNi2(AsO4)2", "space_group": "R-3", "property": "surface energy and band edges", "of": {"face": "(0 0 0 1)", "termination": "half a plane of Sr, with O at 0.31 Å beneath it as cut"}, "method": {"name": "r²SCAN+U (U = 2.4 eV on Ni) on a slab, with HSE06 for the band edges that are marked so", "program": "dft", "known_error": "Magnets with a gap are untested, and on ten faces of other crystals ionisation energies were on average 0.8 eV too low in r²SCAN and 0.4 eV off in HSE06, and up to 1.7 and 1.1 too low. No slab in those tests had a U."}, "notes": ["The slab was started in the crystal's magnetic order, and no other was tried at the face.", "The moments are sizes, for each element's outermost atoms, however deep those lie. Each is within a sphere whose radius is about 0.4 of its atom's shortest bond, so a change in that bond at the face changes the value by that alone.", "The cut leaves half of one plane on each side, and a face that ends in a whole plane can have very different values.", "The cut breaks 28.4 Sr–O (2.87 to 2.98 Å) bonds per nm², for the two new faces together.", "With a U, the d or f electrons at a face may have several states, and no other was sought.", "The slab is bare and stoichiometric. A learned potential (PET-OMat) chose its cut and starting positions, from which r²SCAN+U relaxed it, with its middle held. A reconstruction may have been missed.", "The remaining notes are on the crystal's structure and ground state.", "In our tests on oxides of divalent Mn or Ni, the gap in r²SCAN with a U was mostly too narrow, by up to 1.8 eV.", "r²SCAN+U can choose the wrong magnetic order, or give one to a crystal that really has none."], "caution": "Some of these results are doubtful; see the notes after them.", "structure": {"cell": {"a": 4.939, "c": 22.306}, "sites": [["Sr", "3a", 0, 0, 0], ["Ni", "6c", 0, 0, 0.17], ["As", "6c", 0, 0, 0.4216], ["O", "6c", 0, 0, 0.3474], ["O", "18f", 0.0113, 0.3308, 0.1123]], "relaxed_in": "r²SCAN+U (U = 2.4 eV on Ni)", "starting_structure": "a calculated one from the Open Quantum Materials Database", "slab": {"atoms": 78, "thickness_A": 22.3, "surface_cell": {"a": 4.94, "b": 8.55, "gamma": 90.0}}}, "values": {"surface_energy_J_per_m2": 0.5, "ionisation_energy_eV": 5.78, "electron_affinity_eV": 2.08, "ionisation_energy_hse06_eV": 6.55, "electron_affinity_hse06_eV": 1.73, "gap_at_face_eV": 3.71, "tensile_surface_stress_averaged_over_directions_N_per_m": -0.2, "outer_atoms_move_out_from_slab_middle_A": {"Sr": -0.46}, "moment_within_spheres_of_topmost_atoms_μB": {"Ni": 1.71}, "their_moment_within_spheres_in_the_crystal_μB": {"Ni": 1.71}}, "ground_state": {"method": "r²SCAN+U", "program": "dft", "energy_above_hull_meV_per_atom": 5, "magnetic_order": "antiferromagnetic"}, "notes_on_the_results": {"notes": ["Those differ slightly, which adds to the error of any difference between the runs, and can by itself fail a check."]}, "run_times": {"this_property": ["The learned potential PET-OMat, first guess at the structure, which DFT may not use (26 atoms): 10 s on 4 vCPUs (Intel Xeon).", "The learned potential PET-OMat, screening and relaxations of candidate slabs, 4 runs: from 2.2 min (at most 96 atoms, 1 face) to 13 min (at most 200 atoms, 6 faces) on 16 vCPUs (AMD EPYC), summing to 23 min.", "r²SCAN+U relaxation in a fixed cell, 2 runs (8 k-points, spin-polarised, cell with vacuum): 91 s (78 atoms, 5 steps) and 92 s (52 atoms, 6 steps) on 16 vCPUs (AMD EPYC).", "r²SCAN+U single point (52 atoms, 15 k-points, spin-polarised, cell with vacuum): 1.7 min on 16 vCPUs (Intel Xeon).", "r²SCAN+U single point, 2 runs (spin-polarised): 38 s (26 atoms, 60 k-points) and 95 s (52 atoms, 6 k-points, cell with vacuum) on 4 vCPUs (AMD EPYC 9R14).", "r²SCAN+U single point (78 atoms, 15 k-points, spin-polarised, cell with vacuum): 7 s on one H100 GPU.", "r²SCAN+U single point with band energies, 3 runs (spin-polarised, cell with vacuum): from 6.0 min (78 atoms, 10 k-points, bands at 22 k-points) to 7.2 min (130 atoms, 9 k-points, bands at 17 k-points) on 16 vCPUs (Intel Xeon), summing to 20 min.", "HSE06 single point with band energies (26 atoms, 16 k-points, bands at 3 k-points, spin-polarised): 36 s on 16 vCPUs (AMD EPYC).", "r²SCAN+U single point with band energies (26 atoms, 16 k-points, bands at 1 k-point, spin-polarised): 13 s on 4 vCPUs (AMD EPYC 9R45).", "r²SCAN+U single point with band energies (26 atoms, 30 k-points, bands at 1 k-point, spin-polarised): 9 s on 16 vCPUs (AMD EPYC).", "HSE06 single point (52 atoms, 6 k-points, spin-polarised, cell with vacuum): 45 min on 16 vCPUs (Intel Xeon).", "r²SCAN+U relaxation in a fixed cell, 4 runs (spin-polarised, cell with vacuum): from 2.0 min (78 atoms, 6 k-points, 6 steps) to 6.9 min (130 atoms, 6 k-points, 7 steps) on 16 vCPUs (Intel Xeon), summing to 15 min.", "r²SCAN+U single point, 8 runs (spin-polarised): from 18 s (26 atoms, 40 k-points) to 3.4 min (130 atoms, 9 k-points, cell with vacuum) on 16 vCPUs, summing to 11 min.", "HSE06 single point, 2 runs (spin-polarised, cell with vacuum): 6.7 min (52 atoms, 6 k-points) and 13 min (78 atoms, 4 k-points) on 16 vCPUs (Intel Xeon).", "Together these used 38 vCPU-hours and 7 s of an H100.", "These runs were for 3 cuts of its faces together."]}}